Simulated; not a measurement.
{"property": "capture of carriers at a defect's level", "host": "β-Ga₂O₃", "formula": "Ga2O3", "space_group": "C2/m", "defect": "Sn on a site of Ga next to an interstitial O", "symbol": "Sn_Ga–O_i", "level": "(0/-1)", "lies_on": "site 2 of Ga's 2 kinds (6 O at a mean 2.00 Å in the crystal)", "series": ["Capture at the levels of Sn_Ga–O_i in β-Ga₂O₃", "Capture at the (0/-1) level of Sn_Ga in β-Ga₂O₃, alone and with a neighbouring defect", "Capture at the (0/-1) level of O_i in β-Ga₂O₃, alone and with a neighbouring defect"], "method": "Every value is calculated by DFT, and not measured, in our plane-wave PAW DFT code. Each is under its method's name: the screened hybrid HSE06; DD-r²SCAN, which is r²SCAN with a share of 1/ε∞ = 0.265 of unscreened exact exchange; the middle-range hybrid HISS; or plain r²SCAN, whose gap is too narrow. The cell has 170 sites, on r²SCAN's lattice, with one mean-value k-point and smooth cutoffs centred on 510 eV (HSE06 and HISS) and 540 eV (DD-r²SCAN and r²SCAN). Each charge's start came from a search of many sites, shapes and spins in r²SCAN and HSE06, on an earlier build. HSE06 relaxed those starts. To find two states that a downhill path joins, one charge's structure is then given the other charge and relaxed. Each method relaxed both states at those spins, and followed each along the line through the minima, with closed shells kept unpolarised. Lower electronic states were searched for at both minima's structures, and not at the other points. The points take a looser SCF tolerance than the default, which moved a test's energy by under 0.2 meV. Where the carrier leaves its orbital on the defect, the difference of the two curves is extended as a straight line. Levels have Kumagai and Oba's correction (Phys. Rev. B 89, 195205), and count from that method's own band edges. The ions beyond the cell are added, as a second vibration that a point charge displaces, to the relaxation energies, Huang–Rhys factors, light, barriers and cross-sections. Cross-sections follow Alkauskas, Yan and Van de Walle (Phys. Rev. B 90, 075202), on each method's anharmonic curves. All take HSE06's electron–phonon coupling with the bands within 26 meV of the edge, uncorrected for the cell's charge, and a point charge's Sommerfeld factor at HSE06's harmonic mean mass. That analysis is by our own code. There is no spin–orbit coupling, dispersion term, vibrational entropy or narrowing of the gap by vibrations.", "lab_check": {"result": "This kind missed most of the marks that were set before it was compared with measurements. Only its levels passed. The figures are HSE06's, mostly for Si, Ge and GaN, and no gate oxide or silicon nitride was checked.", "levels": "Passed in HSE06 and DD-r²SCAN, and missed in the other two. 55 of 57 were found, and missed by 0.13 eV on average (10% of the gap), and by up to 0.67. DD-r²SCAN's missed by 0.13, HISS's by 0.18 and r²SCAN's by 0.28. Differences within a host missed by 0.14 eV, which is 90% of their mean size, though those over 0.2 eV had the right sign in 93% of pairs. The only three in oxides (Ga₂O₃ and ZnO) were all about 0.4 eV too shallow (34 to 71% of their depth). HSE06's gaps of GaN and AlN are 8% too narrow, and the other hybrids' 5 to 16% too wide. Oxides' gaps may be further off.", "relaxation_energies": "Missed. 20 were too large by 0.17 eV on average (53% of the measured mean), as an offset and not a factor, and the other hybrids' were larger still. In GaN about 0.07 eV of that comes from how the measured ones are defined. Changes within a host were good to 28%, and those over 0.1 eV had the right sign in 96% of pairs. Ten phonon energies were 37% too low, largely as they leave out the ions beyond the cell.", "light": "Missed. All 16 energies were too low, by 0.45 eV on average (17%; DD-r²SCAN's missed by 12% and HISS's by 11%) and by up to 1.3 in ZnO, though changes over 0.2 eV within a host all had the right sign. Ten widths in GaN were within 11% on average, but their order was unreliable.", "cross_sections": "Missed badly. 30 of 44 got a value. The 16 that release under three times their relaxation energy were off by a median factor of 10, and by up to 10⁵. The other 14 were off by a median factor of about 6,000, and by up to 10¹⁰ or more, nearly all too low, as were all 7 at attractive centres.", "barriers": "Missed. The cross-sections' own had a value for only 11, which missed by 0.02 eV on average, or as much as their size. Of the 16 classical barriers on the curves, 8 were under 0.1 eV, and the rest were 0.12 to 2.3 eV. So a high barrier or a small cross-section here doesn't show that the real capture is slow."}, "known_error": "A random sample, of 69 levels of 25 defects, was repeated in HSE06 in a cell about twice as large, at one k-point. In gaps over 2 eV the levels moved by 0.3% of the gap on average, the relaxation energies by 1.5% of their mean and the barriers by 5% of theirs. In narrower gaps those were 1.3%, 7% and 27%, the last mostly in a few cases. Cross-sections typically moved under twofold, but at worst by over 10⁵ (in Ge). By the later, fuller set of those repeats, about one in nine distances between the minima, and one in seven Huang–Rhys factors, moved by 10% or more. Searching 26 crossings in all coordinates changed their barriers by about 20% of their mean, and lowered 5 by over 0.1 eV. In a small cell, VASP's HSE06 repeated 172 sums of the two relaxation energies to 0.3% of their mean in the wider gaps, and to 0.5% in the narrower. In one more it ended in another electronic state, and was 55% higher. A barrier that rests on an extended curve is rough. Searching 61 defects again, with three times the random moves, found a lower state at 7 of their 183 stable charges (4%).", "definitions": "Q is the mass-weighted distance along the straight line from the higher charge's minimum (x = 0) to the lower's (x = 1). A charge's relaxation energy is its energy at the other's structure above its own minimum. Its phonon energy is from the cell's curvature along Q about that minimum, and its Huang–Rhys factor counts the phonons in its relaxation. A barrier on the curves is the least classical energy at which the two states meet, with the carrier at its band's edge. Tunnelling or a crossing off the line can make a real activation energy far lower, and a repulsive centre's field adds to it. Marcus's is (released − λ)²/4λ, for the mean relaxation energy λ, where the two are within twofold. A capture is inverted if it releases more than the final charge's relaxation energy. Light's energies are vertical ones, between the level and that band's edge. They're given where they lie in the gap and both charges keep the carrier on the defect, and don't show that it glows. A width is at half height, for a Gaussian. It takes one vibration along the line for all those in the cell, and so is narrower than they would give wherever soft and stiff ones both take part. A cross-section is for direct capture by many phonons alone, into one final structure, and is the coefficient over √(3kT/m), with the density-of-states mass. It leaves out capture through excited or hydrogen-like states, other vibrations, Auger capture and light, so a real one can be far larger. The carrier is taken to be in its band, though many oxides trap holes by themselves. A host's atom between the sites, with an empty site beside it, has sometimes just swung aside by about 1 Å, with its bonds whole. A small v is a vacancy.", "notes_with_values_in_HSE06_unless_they_name_another_method": ["In this host HSE06 traps a hole with no defect, about 0.24 eV from its band's edge. So a defect binds one only by as much as its level is deeper than that.", "Some of these results are doubtful; see the notes after them."], "band_gap_eV": {"HSE06": 4.21, "DD-r²SCAN": 5.54, "HISS": 5.39, "r²SCAN": 3.02}, "level_above_valence_band_eV": {"HSE06": 2.46, "DD-r²SCAN": 3.26, "HISS": 3.12, "r²SCAN": 1.68}, "distance_between_the_minima_u½Å": {"HSE06": 3.7, "DD-r²SCAN": 3.72, "HISS": 3.77, "r²SCAN": 3.53}, "longest_move_of_an_atom_Å": {"HSE06": 0.31, "DD-r²SCAN": 0.27, "HISS": 0.26, "r²SCAN": 0.31}, "part_of_each_relaxation_energy_from_ions_beyond_the_cell_eV": 0.3, "states": [{"charge": 0, "net_spin_μB": 1, "structure_in_HSE06": "One O lies between the sites, with 2 Ga at 2.01 to 2.22 Å, 3 O at 2.11 to 2.60 Å and 1 Sn at 2.19 Å. One Sn lies on a 6-fold site of Ga, with 7 O at 2.04 to 2.19 Å. Those two atoms are 2.19 Å apart.", "relaxation_energy_eV": {"HSE06": 1.67, "DD-r²SCAN": 1.85, "HISS": 1.91, "r²SCAN": 1.36}, "phonon_energy_meV": {"HSE06": 30, "DD-r²SCAN": 31, "HISS": 31, "r²SCAN": 29}, "Huang_Rhys_factor": {"HSE06": 49.0, "DD-r²SCAN": 53.0, "HISS": 55.0, "r²SCAN": 40.0}}, {"charge": -1, "net_spin_μB": 0, "structure_in_HSE06": "One O lies between the sites, with 3 Ga at 1.88 to 2.12 Å, 1 Sn at 2.09 Å and 2 O at 2.35 Å. One O lies between the sites, with 2 Ga at 1.95 to 2.00 Å, 1 Sn at 2.05 Å and 3 O at 2.35 to 2.53 Å. One Sn lies on a 6-fold site of Ga, with 7 O at 2.05 to 2.21 Å. A 3-fold site of O is empty, 1.01 Å from the O, 1.41 Å from the O and 1.85 Å from the Sn.", "relaxation_energy_eV": {"HSE06": 2.08, "DD-r²SCAN": 2.23, "HISS": 2.31, "r²SCAN": 1.82}, "phonon_energy_meV": {"HSE06": 36, "DD-r²SCAN": 37, "HISS": 37, "r²SCAN": 35}, "Huang_Rhys_factor": {"HSE06": 54.0, "DD-r²SCAN": 56.0, "HISS": 57.0, "r²SCAN": 47.0}}], "electron_capture": {"reaction": "Sn_Ga–O_i(0) + e⁻ → Sn_Ga–O_i(-1)", "centre": "neutral", "energy_released_eV": {"HSE06": 1.74, "DD-r²SCAN": 2.28, "HISS": 2.27, "r²SCAN": 1.34}, "barrier_on_the_curves_eV": {"HSE06": 0.01, "DD-r²SCAN": 0.0, "HISS": 0.0, "r²SCAN": 0.03}, "Marcus's_barrier_eV": {"HSE06": 0.0, "DD-r²SCAN": 0.01, "HISS": 0.0, "r²SCAN": 0.01}, "absorbed_light_that_frees_the_carrier_eV": {"HSE06": 3.41, "DD-r²SCAN": 4.13, "HISS": 4.18, "r²SCAN": 2.71}, "direct_multiphonon_cross_section_at_300_K_cm²": {"HSE06": 1.6e-16, "DD-r²SCAN": 2.8e-16, "HISS": 2.7e-16, "r²SCAN": 7.8e-17}, "its_range_among_the_hybrids_in_decades": 0.2, "in_HSE06": {"coupling_eV_per_u½Å": 0.005, "coupling_taken_at": "Sn_Ga–O_i(-1)", "Sommerfeld_factor_at_300_K": 1.0, "coefficient_at_300_K_cm³_per_s": 3.6e-09, "cross_section_cm²": {"150 K": 2.4e-16, "450 K": 1.2e-16}, "its_activation_energy_near_300_K_eV": -0.02}}, "hole_capture": {"reaction": "Sn_Ga–O_i(-1) + h⁺ → Sn_Ga–O_i(0)", "centre": "attractive", "energy_released_eV": {"HSE06": 2.46, "DD-r²SCAN": 3.26, "HISS": 3.12, "r²SCAN": 1.68}, "barrier_rests_on_an_extended_curve_in": "HSE06, DD-r²SCAN, HISS and r²SCAN", "barrier_on_the_curves_eV": {"r²SCAN": 0.03}, "Marcus's_barrier_eV": {"HSE06": 0.05, "DD-r²SCAN": 0.18, "HISS": 0.12, "r²SCAN": 0.0}, "emitted_light_eV": {"HSE06": 0.8, "DD-r²SCAN": 1.41, "HISS": 1.21, "r²SCAN": 0.31}, "its_width_at_0_K_eV": {"HSE06": 0.54, "DD-r²SCAN": 0.58, "HISS": 0.59}, "absorbed_light_that_frees_the_carrier_eV": {"DD-r²SCAN": 5.49}, "doubts_on_the_cross_section": "An attractive centre often captures much faster through its hydrogen-like states. A value over 1.1e-14 cm² passes what s-wave scattering allows at 300 K, so it only shows that the capture is very fast.", "direct_multiphonon_cross_section_at_300_K_cm²": {"HSE06": 6.1e-16, "DD-r²SCAN": 4.1e-19, "HISS": 9.9e-18, "r²SCAN": 1.2e-14}, "its_range_among_the_hybrids_in_decades": 3.2, "in_HSE06": {"coupling_eV_per_u½Å": 0.0039, "coupling_taken_at": "Sn_Ga–O_i(0)", "Sommerfeld_factor_at_300_K": 28.0, "coefficient_at_300_K_cm³_per_s": 3.7e-09, "cross_section_cm²": {"150 K": 5.5e-16, "450 K": 8.2e-16}, "its_activation_energy_near_300_K_eV": 0.02}}, "agreement_between_methods": {"the_level_lies": {"in the gap's upper half": "HSE06, DD-r²SCAN, HISS and r²SCAN"}, "the_lower_barrier_on_the_curves_is": {"the electron's": "HSE06, DD-r²SCAN and HISS", "neither, within 0.05 eV or both too high": "r²SCAN"}, "the_electron's_capture_is": {"not inverted": "HSE06, HISS and r²SCAN", "inverted": "DD-r²SCAN"}, "the_hole's_capture_is": {"inverted": "HSE06, DD-r²SCAN, HISS and r²SCAN"}, "range_of_λ_among_the_hybrids_as_percent_of_its_mean": 12}, "atoms_in_HSE06": {"orbital_that_takes_the_carrier": "By Löwdin's projections at x = 0.5 and one k-point, which can make like atoms differ, it has 52% on O1 (mostly p), 20% on O4 (mostly p) and 17% on O6 (mostly p), and 1% on the half of the atoms that is furthest from the defect.", "bonds_and_near_distances_that_change_most_Å_from_0_to_-1": ["O4–Ga3 2.491 → 2.121", "O1–O6 2.15 → 2.43", "Ga2–O1 2.223 → 1.949", "O1–O4 2.11 → 2.35", "O1–Sn1 2.195 → 2.054", "Ga3–O10 1.902 → 1.986", "Ga4–O11 1.884 → 1.949", "Ga2–O5 1.910 → 1.973"], "columns": "atom | place at x = 0, in Å from the defect's middle | move to x = 1, in Å | moments at x = 0 and 1, in μB | Bader charges likewise", "nearest_atoms": ["O1 | 0.66 0.35 -0.80 | 0.03 -0.09 0.12 | 0.62 0.00 | -0.95 -1.35", "Sn1 | -0.66 -0.35 0.80 | 0.02 0.02 -0.03 | 0.00 0.00 | 2.62 2.61", "Ga1 | -0.71 1.13 -2.05 | 0.08 -0.03 0.12 | 0.00 0.00 | 2.02 2.01", "O2 | -0.39 -2.04 -0.31 | -0.01 -0.04 0.01 | 0.00 0.00 | -1.33 -1.34", "O3 | -2.69 -0.43 0.59 | 0.01 -0.04 0.05 | 0.00 0.00 | -1.33 -1.33", "O4 | -1.08 1.39 -0.20 | -0.23 0.01 0.01 | 0.20 0.00 | -1.23 -1.33", "O5 | 1.25 -0.41 1.62 | 0.00 -0.01 0.07 | 0.00 0.00 | -1.34 -1.34", "O6 | 2.47 -0.44 -1.65 | 0.30 0.02 -0.09 | 0.16 0.00 | -1.25 -1.34", "O7 | -0.85 1.14 2.35 | -0.01 0.01 0.00 | 0.00 0.00 | -1.35 -1.35", "O8 | -0.85 -1.91 2.28 | 0.00 -0.02 0.01 | 0.00 0.00 | -1.35 -1.35", "Ga2 | 2.52 -0.35 0.19 | -0.13 0.03 -0.11 | 0.00 0.00 | 2.01 2.01", "Ga3 | -3.52 1.21 0.26 | 0.14 0.03 -0.02 | 0.00 0.00 | 2.00 2.00", "O9 | -2.75 2.81 0.73 | -0.05 0.08 0.12 | 0.02 0.00 | -1.33 -1.34", "O10 | -4.92 1.15 1.54 | 0.04 0.00 -0.01 | 0.00 0.00 | -1.35 -1.35", "Ga4 | 5.29 -0.38 -2.09 | -0.13 -0.01 -0.01 | 0.00 0.00 | 1.99 2.00", "O11 | 6.67 -0.37 -3.38 | -0.03 0.00 0.01 | 0.00 0.00 | -1.35 -1.35"]}, "curves_in_HSE06": {"columns": "x | Q in u½Å | the cell's energy in eV above its own minimum, of Sn_Ga–O_i(0) | of Sn_Ga–O_i(-1). Brackets mark a point that the curve leaves out, as one charge's electrons are changing their state there or before it, and a dash one that wasn't obtained.", "points": ["-1.26 | -4.66 | 2.562 | –", "-0.94 | -3.46 | 1.406 | (4.476)", "-0.62 | -2.30 | 0.609 | (3.765)", "-0.31 | -1.15 | 0.148 | (2.841)", "0.00 | 0.00 | 0.000 | 1.781", "0.25 | 0.92 | 0.091 | 1.035", "0.50 | 1.85 | 0.359 | 0.475", "0.75 | 2.77 | 0.791 | 0.123", "1.00 | 3.70 | 1.369 | 0.000", "1.27 | 4.69 | (2.091) | 0.158", "1.52 | 5.62 | (2.771) | 0.624", "1.76 | 6.51 | – | 1.432", "2.00 | 7.37 | – | 2.644"]}, "host_crystal": {"primitive_cell_Å": ["0.0000 3.0398 0.0000", "-1.3888 0.0000 5.6410", "6.1283 -1.5199 0.0022"], "supercell_matrix": [[-2, -2, -1], [-4, 1, 0], [1, -1, -2]], "nearest_image_Å": 12.6, "means_over_directions_in_r²SCAN": {"optical_permittivity": 3.78, "static_permittivity": 11.0, "mean_longitudinal_optical_phonon_meV": 80}, "masses_of_one_band_and_valley_in_HSE06": {"electron": {"density_of_states": 0.27, "harmonic_mean": 0.27}, "hole": {"density_of_states": 3.7, "harmonic_mean": 3.6}}}, "notes_on_the_results": {"notes_with_values_in_HSE06_unless_they_name_another_method": ["Sn_Ga–O_i(0) is never the lowest charge (a negative U), by at least 0.18 eV: +1 and -1 are equal at 2.64 eV from the valence band's edge."]}, "run_times": ["HSE06 relaxation and search for lower electronic states in our DFT code, 3 runs (171 atoms): 20 to 34 s each on one H100.", "HSE06 in our DFT code: both charges' relaxations, the points of both curves, and the searches for lower electronic states (171 atoms): 184 s on one H100.", "HSE06 relaxation of the perfect supercell, and band edges in the primitive cell, in our DFT code (170 atoms): 19 s on one H200.", "HSE06 electron–phonon couplings with the band edges in our DFT code (171 atoms): 164 s on one H100.", "DD-r²SCAN in our DFT code: both charges' relaxations, the points of both curves, and the searches for lower electronic states (171 atoms): 255 s on one H100.", "DD-r²SCAN relaxation of the perfect supercell, and band edges in the primitive cell, in our DFT code (170 atoms): 17 s on one H200.", "HISS in our DFT code: both charges' relaxations, the points of both curves, and the searches for lower electronic states (171 atoms): 250 s on one H100.", "HISS relaxation of the perfect supercell, and band edges in the primitive cell, in our DFT code (170 atoms): 51 s on one H200.", "r²SCAN in our DFT code: both charges' relaxations, the points of both curves, and the searches for lower electronic states (171 atoms): 818 s on 32 vCPUs (Intel Xeon 6975P-C).", "r²SCAN relaxation of the perfect supercell, and band edges in the primitive cell, in our DFT code (170 atoms): 20 s on 32 vCPUs (AMD EPYC)."]}